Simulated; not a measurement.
{"formula": "CeOAt", "space_group": "P4/nmm", "property": "refractive index and optical absorption", "method": {"name": "r²SCAN+rVV10 by independent particles, moved to HSE06's gap, without excitons, local fields, phonons or spin–orbit coupling", "program": "dft", "known_error": "We have no test on magnets, and in our tests on 54 other crystals with direct gaps over 1.2 eV, it missed the refractive index measured below the gap by 3% on average."}, "notes": ["Spin–orbit coupling, which is left out, splits a partly filled f shell, and may change the gap and this spectrum markedly.", "The onsets share the error of HSE06's gap. We have no test on such magnets, and in our tests on 44 magnetic insulators of 3d metals HSE06 missed the measured gap by 0.7 eV on average.", "The remaining notes are on the crystal's structure and ground state.", "Nearly all the compounds of At from which the hull is built are copies of like elements' compounds, so a missing competing phase is likelier than usual.", "r²SCAN leaves the 4f electron of trivalent Ce at the Fermi level, which can make an insulator a metal. A partly filled 4f shell has several states in r²SCAN, and a calculation can end in one that is up to 0.1 eV per atom above the lowest. Spin–orbit coupling, left out unless a result names it, is strong in At. In our r²SCAN tests it raised four astatides' formation energies by 0.2 eV per At atom, lowered KAtF₄'s by as much, and narrowed the astatides' gaps by up to 0.9 eV.", "Beside the open 4f shell of trivalent Ce, Eu or Yb, the gap in r²SCAN+rVV10 usually opens at the 4f levels, and was 4 to 8 times too narrow in our tests on five oxides.", "r²SCAN+rVV10 can choose the wrong magnetic order, or give one to a crystal that really has none."], "caution": "Some of these results are doubtful; see the notes after them.", "values": {"refractive_index_at_long_wavelengths": 2.06, "electronic_permittivity": 4.23, "refractive_index_at_589_nm": 2.1, "refractive_index_at_589_nm_by_polarisation": {"across c": 2.13, "along c": 2.04}, "birefringence_at_long_wavelengths": 0.088, "birefringence_at_589_nm": 0.096, "abbe_number": 36, "onset_of_direct_absorption_at_1_per_μm_eV": 3.7, "onset_above_band_gap_eV": 0.12, "onset_of_direct_absorption_at_10_per_μm_eV": 5.8, "direct_absorption_at_589_nm_per_μm": 0, "efficiency_of_an_ideal_solar_cell_0.5_μm_thick_by_direct_absorption_percent": 0.5}, "structure": {"origin_choice": 2, "cell": {"a": 4.14, "c": 9.46}, "sites": [["Ce", "2c", 0.25, 0.25, 0.1217], ["O", "2a", 0.75, 0.25, 0], ["At", "2c", 0.25, 0.25, 0.6692]], "relaxed_in": "r²SCAN+rVV10", "starting_structure": "a guess, made by putting other elements into another crystal's structure, with its cell estimated from like compounds, by learned potentials and a fit to DFT's volumes"}, "ground_state": {"method": "r²SCAN+rVV10", "program": "dft", "energy_above_hull_meV_per_atom": 0, "magnetic_order": "antiferromagnetic", "kind_of_order_is_decided_in_this_method": false}, "notes_on_the_results": {"notes": ["Every transition is moved up by 2.80 eV, which makes the least direct gap 3.58 eV, as in HSE06. That is also its band gap.", "The transition across r²SCAN+rVV10's least direct gap is forbidden or nearly so: its Kane energy 2|p|²/m is under 0.01 eV. No transition at that point up to 3.0 eV higher has a mean Kane energy of 1 eV.", "Some polarisation reaches 1 per μm at 3.66 eV, and each has done so by 3.84 eV. But they don't all reach it at once until 4.40 eV. By axis, it is first reached at 3.71 eV across c and 3.68 eV along c.", "Up to 11 eV, the mean ε₂, smoothed by 0.1 eV, has peaks of 0.16 at 3.9 eV, 0.33 at 4.5 eV, 7.0 at 9.4 eV and 7.5 at 10.1 eV.", "The shift exceeds the gap that it corrects, so the strength of the absorption near the edge is uncertain. Where that absorption is strong, the index is uncertain too, even at long wavelengths. In a magnet one shift for all transitions is crude, and those within an ion's own shell, which colour many such crystals, are missing. Its magnetic order, with its orbitals, has less symmetry than the given structure, and so adds to any difference between polarisations. Domains, or warmth, would average that part out. Local fields would lower the index and the absorption most for light polarised perpendicular to its layers. In our tests on four layered semiconductors, that index less the one within the layers was 0.2 to 0.6 too high, so a large birefringence may be half the real one, and a small one many times too small or of the wrong sign. With At, spin–orbit coupling could lower the edge by anything from almost nothing to about 1.2 eV, and no value from this spectrum is corrected for that. If p, d or f levels of At form a band edge, spin–orbit coupling mixes them, which can brighten a weak or forbidden transition, though not one that parity forbids, and can shrink the spread between polarisations. r²SCAN+rVV10 misplaces the f levels of Ce, so the transitions from or to them are unreliable.", "The order of its spins splits polarisations that the given structure makes alike, so the spread of the onsets is unsure, and the birefringence may owe something to that order.", "The remaining notes are on the crystal's structure and ground state.", "Two compounds that might be among its lowest competing phases, Ce₂At₅ (structure by analogy, space group P2_1/m, with 14 atoms in its primitive cell) and Ce₁₆O₂₇ (from the Materials Project, space group P1, with 86 atoms in its primitive cell), went uncalculated, so the energy above the hull may be too low.", "The magnetic order is undecided, since the states that were compared may fill their orbitals differently.", "In its magnetic order, a distortion strains the crystal by up to 0.2% and shifts atoms by up to 0.02 Å, which is averaged out in the structure that is given."]}, "run_times": {"this_property": ["HSE06 single point with band energies (12 atoms, 30 k-points, bands at 11 k-points, spin-polarised): 46 min on 16 vCPUs (Intel Xeon).", "r²SCAN+rVV10 single point with independent-particle optics, 2 runs (12 atoms, 120 k-points, spin-polarised): 6.5 min (1 k-point for the optics, 67 empty bands) and 45 min (107 empty bands, k·p interpolation between the k-points) on 16 vCPUs (Intel Xeon).", "Together these used 26 vCPU-hours."]}}